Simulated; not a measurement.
{"formula": "Ba8Zr3Sb4O24", "space_group": "I4/mmm", "property": "band gap", "method": {"name": "HSE06, without phonons or spin–orbit coupling, but for the values that name the coupling", "program": "dft", "known_error": "In our tests on crystals other than halides to which it gave 4 to 6 eV, HSE06 missed 14 measured band gaps by 0.4 eV on average, nearly always too narrow, and 28 edges of absorption by as much, either way."}, "notes": ["Whether the gap is direct is left open, since the calculated cell is nearly 4 copies of a smaller one, whose bands it folds together.", "The change that spin–orbit coupling makes to the gap is from HSE06 made self-consistent with it."], "values": {"band_gap_eV": 5.1, "gap_type": null, "least_direct_gap_eV": null, "band_gap_with_spin_orbit_eV": 5.11}, "structure": {"cell": {"a": 8.278, "c": 16.678}, "sites": [["Ba", "16m", 0.2332, 0.2332, 0.3819], ["Zr", "2a", 0, 0, 0], ["Zr", "4d", 0, 0.5, 0.25], ["Sb", "4c", 0, 0.5, 0], ["Sb", "4e", 0, 0, 0.2426], ["O", "4e", 0, 0, 0.1251], ["O", "4e", 0, 0, 0.3576], ["O", "8g", 0, 0.5, 0.1237], ["O", "8i", 0.2528, 0, 0], ["O", "8j", 0.2295, 0.5, 0], ["O", "16n", 0, 0.2458, 0.2438]], "relaxed_in": "r²SCAN", "starting_structure": "a calculated one from the Materials Project"}, "ground_state": {"method": "r²SCAN", "program": "dft", "energy_above_hull_meV_per_atom": 0, "band_gap_eV": 4.01, "band_gap_with_spin_orbit_eV": 4.02, "magnetic_order": "none"}, "run_times": {"this_property": ["HSE06 single point with band energies (39 atoms, 16 k-points, bands at 2 k-points): 44 s on 16 vCPUs (AMD EPYC).", "HSE06 single point with band energies (39 atoms, 9 k-points, bands at 1 k-point): 21 s on 16 vCPUs (AMD EPYC).", "HSE06+SOC single point with band energies (39 atoms, 9 k-points, bands at 1 k-point): 89 s on 32 vCPUs (AMD EPYC).", "Together these used 65 vCPU-minutes."]}}